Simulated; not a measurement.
{"fragment": "CH3C(CH2)CH3", "formula": "C4H8", "face": "NiAl(100)", "about": "Part of a network of reactions for the thermal atomic layer deposition of NiAl on itself. The slab was cut from the crystal at rev-vdW-DF2's lattice (a = 2.881 Å), and is 8.6 Å thick, with its lowest 57% of atoms held and Al outermost. In rev-vdW-DF2 its surface energy is 26% above that of the lowest face that was tried, (110), at chemical potentials midway between those of the film's equilibria with its two neighbouring solids. In rev-vdW-DF2's tests of this slab with Cl, CO and an adatom, a finer k-mesh than the energies' moved an energy of adsorption by up to 0.02 eV (1.4%), a wider cell (where the site was the same) by 0.007 eV (0.4%), and more held layers by 0.03 eV (1.9%), where the percentages are of those energies' mean size.", "method": "Plane-wave PAW DFT. rev-vdW-DF2 made the structures and vibrations, from starts that learned potentials proposed, and r²SCAN+rVV10, optB88-vdW and RPBE are single points on those structures. optB88-vdW is close kin to rev-vdW-DF2, so their agreement shows little, and RPBE has no dispersion, so it binds large fragments too weakly. A star marks what is adsorbed. Each fragment is alone in its cell on a clean face, where a film that grows is crowded and rough. Energies are electronic, with no zero-point energy unless they say so. The slab is Al48Ni36, with its lowest 48 atoms held, in a cell of 1.00 nm² by 25 Å, with a dipole correction. Its k-mesh is 2×2 shifted for structures and 3×3 shifted for energies, which are extrapolated from a Gaussian smearing of 0.2 eV. Each energy had a search for lower electronic states. rev-vdW-DF2's also tested for a magnet, and the other methods have spin only where it found one. Free molecules and solids were relaxed in rev-vdW-DF2 too, in cells and meshes of their own, and each method has one cutoff for them and the slab. Atoms count as bonded within 1.22 times the sum of their covalent radii plus 0.1 Å, and hollows of different stacking aren't told apart. Wavenumbers are with the slab held still, so by the reduced mass the stretch of a bond to one of its atoms is too low, by up to about half where that atom is much the lighter.", "search": "The learned potential PET-MAD relaxed 112 starts, which were made by docking it at random sites. It then tried 64 changes to the lowest. Another learned potential relaxed 144 more starts. DFT relaxed 3 of the proposed structures.", "known_errors": ["Against 9 binding energies of H, O and small molecules on Ru, Rh and Ir, derived from measurements, the mean absolute error was 0.33 eV (29% of the mean size) in rev-vdW-DF2, 0.49 (43%) in r²SCAN+rVV10, 0.33 (29%) in optB88-vdW and 0.29 (25%) in RPBE. In rev-vdW-DF2, all of them were too strong. RPBE's error is mostly that of NH₃ and two alkanes, which it binds too weakly or not at all. In rev-vdW-DF2, 7 differences between them of over 0.2 eV (0.61 on average) were 25% off, and 100% had the right sign. So rev-vdW-DF2 missed our pass mark (0.2 eV and 25%, with differences under 50% off and 85% right in sign). Trends between faces are barely tested. No measured case had a halogen, a precursor or a large ligand, or was on Mo or a compound.", "A random 75 early fragments were searched again, about three times as hard and from another seed. In rev-vdW-DF2 that found a state over 0.1 eV lower (3% of a mean formation energy) in 6 of them, by at most 0.8 eV. The larger ones among them had had about 50 to 65 starts on PET-MAD, where later ones have 112."], "adsorption_energy_eV": {"reaction": "CH3C(CH2)CH3(g) → CH3C(CH2)CH3*", "rev-vdW-DF2": -1.6, "r²SCAN+rVV10": -1.68, "optB88-vdW": -1.67, "RPBE": -0.68, "range": "1.00 eV, 71% of their mean size (0.08 eV without RPBE)", "signs": "agree"}, "formation_energy_eV": {"reaction": "4 CH4(g) → CH3C(CH2)CH3* + 4 H2(g)", "rev-vdW-DF2": 1.7, "r²SCAN+rVV10": 2.02, "optB88-vdW": 1.6, "RPBE": 3.0, "range": "1.40 eV, 67% of their mean size (0.42 eV without RPBE)", "signs": "agree"}, "desorption": {"about": "Whole, by detailed balance with an ideal gas, assuming that every collision sticks with no barrier, on 15 sites a nm². It may react sooner. The adsorbate's atoms vibrate harmonically on a rigid slab, with imaginary modes and those under 50 cm⁻¹ raised to that, which understates the entropy of what is loosely bound.", "°C": [200, 300, 400], "rev-vdW-DF2_zero_point_change_on_adsorbing_eV": -0.02, "free_energy_of_adsorption_at_10_Pa_eV": {"rev-vdW-DF2": [-0.32, -0.05, 0.21], "r²SCAN+rVV10": [-0.4, -0.14, 0.13], "optB88-vdW": [-0.39, -0.12, 0.14], "RPBE": [0.6, 0.87, 1.13]}, "log10_rate_constant_per_s": {"rev-vdW-DF2": [0.7, 3.6, 5.6], "r²SCAN+rVV10": [-0.3, 2.8, 4.9], "optB88-vdW": [-0.1, 2.9, 5.0], "RPBE": [10.4, 11.6, 12.4], "range": [10.7, 8.8, 7.5], "range_without_RPBE": [1.0, 0.8, 0.7]}}, "in_rev-vdW-DF2": {"bonded": "C to 1 Al (×2)", "bonds_to_the_slab_Å": {"C1–Al(s)": [2.02], "C4–Al(s)": [2.06]}, "own_bonds_Å": {"C1–C4": 1.56, "C4–C5": 1.53, "C4–C9": 1.53}, "bader_charge_e": -1.39, "bader_charges_e": {"C1": -0.66, "C4": -0.53, "C5": 0.01, "C9": 0.01}, "work_function_eV": {"clean": 4.22, "with_it": 4.18}, "largest_move_of_a_slab_atom_Å": 0.2, "wavenumbers_cm-1": "43 79 127 203 216 275 289 359 363 423 563 571 776 911 913 974 994 1028 1095 1136 1175 1330 1349 1374 1401 1418 1423 1436 2843 2850 2895 2896 2899 2941 2956 2958", "structure_Å": "C1 0.00 0.00 2.10; H2 -0.96 0.15 2.62; H3 0.50 -0.83 2.64; C4 0.87 1.30 2.16; C5 0.12 2.41 2.90; H6 0.70 3.35 2.93; H7 -0.10 2.11 3.94; H8 -0.86 2.63 2.43; C9 2.18 1.03 2.90; H10 2.76 0.20 2.44; H11 2.83 1.92 2.93; H12 1.98 0.72 3.94; Al(s) -0.36 -0.56 0.20; Al(s) 1.22 1.82 0.20"}, "run_times": ["a search for a fragment's poses with the learned potential PET-MAD (96 atoms): 370 s on 16 vCPUs (AMD EPYC).", "relaxations with a learned potential, and not DFT (96 atoms): 25 s on one shared H100.", "rev-vdW-DF2 relaxation of a slab, 4 runs (84 to 96 atoms): 53 to 350 s each on 16 vCPUs (Intel Xeon).", "rev-vdW-DF2 single point on a slab, with a search for lower electronic states, 3 runs (84 to 96 atoms): 25 to 516 s each on 16 vCPUs (AMD EPYC, Intel Xeon).", "r²SCAN+rVV10 single point on a slab, with a search for lower electronic states, 2 runs (84 to 96 atoms): 214 to 238 s each on 16 vCPUs (Intel Xeon).", "optB88-vdW single point on a slab, with a search for lower electronic states, 2 runs (84 to 96 atoms): 37 to 71 s each on 16 vCPUs (AMD EPYC, Intel Xeon).", "RPBE single point on a slab, with a search for lower electronic states, 2 runs (84 to 96 atoms): 58 to 61 s each on 16 vCPUs (Intel Xeon).", "rev-vdW-DF2 force constants of an adsorbate by finite differences in the DFT code, 2 runs (96 atoms): 592 to 616 s each on 16 vCPUs (Intel Xeon)."]}